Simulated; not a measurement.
{"material": "amorphous Nb₀.₉Hf₀.₁O₂.₁N₀.₂₃ on InAs", "family": "amorphous insulators on silicon, germanium and other cubic channels", "design": {"channel": "InAs", "host": "Nb", "guest": "Hf", "share": 0.1, "nitrogen": 0.1}, "what": "one cell of amorphous Nb₀.₉Hf₀.₁O₂.₁N₀.₂₃", "formula": "Hf3Nb27N7O63", "method": "Quenched from the melt with the learned potential PET-MAD, which also gave the vibrations, and relaxed with its cell in r²SCAN (our DFT code). The gap with vibrations is from one snapshot, so its difference from the gap at rest is noisy. A gap is at Γ. It passes over one filled level for every 20 anions, and up to as many empty ones that are spread over fewer than ten atoms. Our DFT code is version 0.2.0, and VASP is version 6.6.1, in our patched build r10. PET-MAD gives forces in two ways, as the gradient of its energy and by a quicker direct prediction, which needn't agree with it. This cell was quenched with the gradient, and the glasses in the method's own check against measurements with the direct forces. The optical permittivity is from r²SCAN in VASP.", "check_against_measurements": {"summary": "This method failed its check, against internal photoemission from one group on 12 channels and photoemission from seven groups on silicon. Between channels, a change in the insulator's conduction edge over the channel's valence edge was 0.68 eV off (root mean square), where 0.5 was allowed and predicting no change gives 0.70. A change of insulator was 0.69 eV off for electrons, against 0.64, and 0.87 for holes, against 0.92. Without silica, both were about twice as far off as predicting no change. Against internal photoemission, the conduction edges of insulators other than silica lay 0.5 eV too low on silicon, on average, and 0.5 eV too high on germanium. Barriers for holes were 0.7 eV too high on average, and Al₂O₃'s and HfO₂'s on silicon 0.9 to 2.3 eV too high. Nine of the alloy channels weren't compared, SiGe among them. The channel's gap, which the barrier for electrons subtracts, is unchecked, as are the density, the permittivity and the bonds.", "properties": {}}, "caveats": ["By our own rule, a cell is partly crystallised if its cations' strongest Bragg peak is over half a perfect crystal's. Glassy ones have 0.15 to 0.4 of it, and some lie between.", "The hybrid's gaps of these glasses can miss those of real films by about 2 eV either way. Silica's is 9.9 eV against a measured 8.9 (Afanas'ev and Stesmans, 2000)."], "quench_ps": 14.1, "partly_crystallised": false, "density_g_cm3": 4.418, "optical_permittivity_zz": 4.772, "gap_ev": {"r2scan": 2.877, "hse06": 3.737, "dielectric_dependent_pbe0": 4.161, "dielectric_dependent_pbe0_with_vibrations": 4.056}, "cations": {"Hf": {"anions_around": 5.667, "median_bond_angstrom": 2.062}, "Nb": {"anions_around": 5.296, "median_bond_angstrom": 1.942}}, "largest_force_left_ev_angstrom": 0.034, "structure_from_learned_potential": {"lattice_angstrom": [[11.654, 0.0, 0.0], [0.0, 11.654, 0.0], [0.0, 0.0, 11.654]], "sites_fractional": [["O", 0.1785, 0.2952, 0.3483], ["O", 0.1048, 0.1677, 0.7451], ["O", 0.4106, 0.0368, 0.1244], ["Hf", 0.7631, 0.082, 0.6693], ["Nb", 0.9083, 0.3172, 0.051], ["O", 0.6457, 0.5528, 0.2431], ["Nb", 0.3751, 0.7032, 0.5967], ["Nb", 0.0053, 0.2972, 0.7381], ["O", 0.4607, 0.9664, 0.78], ["O", 0.528, 0.1719, 0.9429], ["Nb", 0.9239, 0.9375, 0.4317], ["N", 0.0723, 0.3534, 0.5704], ["O", 0.7663, 0.2095, 0.0351], ["Nb", 0.9212, 0.9483, 0.8775], ["O", 0.4415, 0.5964, 0.4784], ["O", 0.8245, 0.0261, 0.5155], ["O", 0.1318, 0.5435, 0.3987], ["O", 0.6173, 0.6123, 0.984], ["O", 0.6143, 0.1588, 0.6726], ["O", 0.8744, 0.3638, 0.4249], ["Nb", 0.4798, 0.4516, 0.4213], ["Nb", 0.3322, 0.8872, 0.849], ["O", 0.4106, 0.1404, 0.6325], ["O", 0.738, 0.6199, 0.7753], ["O", 0.5554, 0.7015, 0.635], ["O", 0.5194, 0.3868, 0.5916], ["N", 0.8053, 0.4054, 0.1799], ["O", 0.5791, 0.3767, 0.0668], ["Nb", 0.284, 0.4482, 0.7815], ["O", 0.3028, 0.3285, 0.6492], ["Nb", 0.4816, 0.2773, 0.6919], ["O", 0.7943, 0.0329, 0.8335], ["Nb", 0.0207, 0.0391, 0.1383], ["O", 0.9651, 0.0171, 0.3008], ["Hf", 0.3232, 0.3096, 0.2601], ["Nb", 0.7522, 0.4619, 0.7977], ["Nb", 0.1215, 0.0319, 0.6544], ["O", 0.8802, 0.9473, 0.1112], ["O", 0.0557, 0.9645, 0.5213], ["Nb", 0.756, 0.9054, 0.2091], ["O", 0.4078, 0.3458, 0.8285], ["O", 0.8817, 0.4205, 0.7237], ["Nb", 0.6888, 0.5131, 0.1001], ["Nb", 0.2122, 0.285, 0.5142], ["Nb", 0.6475, 0.284, 0.9622], ["Nb", 0.0011, 0.4676, 0.465], ["O", 0.9391, 0.5793, 0.5522], ["O", 0.0112, 0.4304, 0.1042], ["O", 0.2246, 0.8215, 0.3093], ["O", 0.264, 0.7175, 0.1156], ["O", 0.3802, 0.8571, 0.996], ["O", 0.5402, 0.0405, 0.458], ["O", 0.2911, 0.0595, 0.9132], ["N", 0.6684, 0.8222, 0.1083], ["O", 0.8693, 0.8038, 0.9141], ["O", 0.275, 0.5523, 0.911], ["O", 0.235, 0.9484, 0.7104], ["Nb", 0.1347, 0.713, 0.3751], ["Nb", 0.7657, 0.4467, 0.3352], ["O", 0.1706, 0.9878, 0.1551], ["N", 0.8981, 0.5672, 0.3284], ["Nb", 0.4961, 0.9983, 0.6249], ["O", 0.0559, 0.6857, 0.2297], ["N", 0.8049, 0.8256, 0.348], ["O", 0.8873, 0.1996, 0.6795], ["O", 0.6579, 0.033, 0.2433], ["O", 0.4289, 0.1814, 0.2931], ["O", 0.8071, 0.7684, 0.5902], ["O", 0.0492, 0.629, 0.0155], ["O", 0.9899, 0.1955, 0.134], ["O", 0.3084, 0.2593, 0.092], ["O", 0.1954, 0.1309, 0.5364], ["O", 0.4195, 0.8701, 0.568], ["O", 0.7119, 0.5818, 0.4568], ["O", 0.6497, 0.8136, 0.8488], ["O", 0.3626, 0.7585, 0.7578], ["O", 0.3234, 0.5596, 0.6766], ["O", 0.4335, 0.9017, 0.2872], ["Nb", 0.6795, 0.7646, 0.6954], ["Nb", 0.7183, 0.7403, 0.98], ["O", 0.026, 0.025, 0.9733], ["O", 0.3639, 0.3389, 0.4423], ["O", 0.4156, 0.4522, 0.271], ["N", 0.7793, 0.4179, 0.9496], ["Nb", 0.3802, 0.1404, 0.0103], ["O", 0.1307, 0.4075, 0.7871], ["Nb", 0.953, 0.5786, 0.1586], ["Nb", 0.831, 0.6804, 0.4475], ["O", 0.2401, 0.7182, 0.5173], ["Hf", 0.3115, 0.8806, 0.1642], ["N", 0.8206, 0.6319, 0.0814], ["O", 0.0015, 0.7756, 0.4395], ["O", 0.6528, 0.9324, 0.6489], ["O", 0.6312, 0.3437, 0.7955], ["Nb", 0.5067, 0.0415, 0.306], ["O", 0.9919, 0.9514, 0.7364], ["O", 0.6214, 0.3796, 0.3876], ["O", 0.9668, 0.2877, 0.9031], ["Nb", 0.1929, 0.676, 0.9814], ["O", 0.1777, 0.8097, 0.8959]]}, "structure_after_r2scan": {"lattice_angstrom": [[11.467, 0.107, -0.011], [0.107, 11.691, 0.041], [-0.011, 0.041, 11.635]], "sites_fractional": [["O", 0.1726, 0.2963, 0.3556], ["O", 0.1052, 0.1675, 0.7459], ["O", 0.4136, 0.031, 0.1265], ["Hf", 0.7734, 0.0789, 0.6766], ["Nb", 0.9154, 0.3194, 0.0526], ["O", 0.6421, 0.5561, 0.2387], ["Nb", 0.3752, 0.7051, 0.5976], ["Nb", 0.0091, 0.3013, 0.738], ["O", 0.4548, 0.966, 0.7769], ["O", 0.5303, 0.1699, 0.9505], ["Nb", 0.917, 0.9365, 0.4271], ["N", 0.0755, 0.3536, 0.5743], ["O", 0.773, 0.2142, 0.0427], ["Nb", 0.9084, 0.9567, 0.8881], ["O", 0.4401, 0.5941, 0.4774], ["O", 0.8211, 0.027, 0.5141], ["O", 0.1366, 0.5441, 0.3997], ["O", 0.6099, 0.6171, 0.985], ["O", 0.6187, 0.1544, 0.6734], ["O", 0.8784, 0.3651, 0.4221], ["Nb", 0.4782, 0.4494, 0.4231], ["Nb", 0.3291, 0.8876, 0.851], ["O", 0.4123, 0.1412, 0.6281], ["O", 0.7411, 0.6231, 0.781], ["O", 0.5593, 0.6993, 0.6333], ["O", 0.5237, 0.3839, 0.5907], ["N", 0.8118, 0.4136, 0.177], ["O", 0.5811, 0.3781, 0.0647], ["Nb", 0.2891, 0.449, 0.7841], ["O", 0.306, 0.328, 0.6524], ["Nb", 0.4853, 0.2743, 0.6911], ["O", 0.7791, 0.045, 0.8525], ["Nb", 0.0245, 0.0388, 0.1277], ["O", 0.944, 0.005, 0.2834], ["Hf", 0.3181, 0.3078, 0.2638], ["Nb", 0.7508, 0.4628, 0.7987], ["Nb", 0.1081, 0.032, 0.6541], ["O", 0.881, 0.9527, 0.0833], ["O", 0.0508, 0.9648, 0.5155], ["Nb", 0.7634, 0.9141, 0.2006], ["O", 0.4142, 0.3443, 0.8303], ["O", 0.8841, 0.4246, 0.7257], ["Nb", 0.6841, 0.5152, 0.0965], ["Nb", 0.2161, 0.2777, 0.5191], ["Nb", 0.6501, 0.2807, 0.9628], ["Nb", 0.0064, 0.4673, 0.4652], ["O", 0.9387, 0.5764, 0.5498], ["O", 0.0215, 0.4293, 0.1048], ["O", 0.2238, 0.8222, 0.3109], ["O", 0.2725, 0.7118, 0.121], ["O", 0.383, 0.8545, 0.9958], ["O", 0.5426, 0.0361, 0.4569], ["O", 0.2904, 0.0587, 0.9164], ["N", 0.671, 0.8313, 0.105], ["O", 0.8642, 0.8074, 0.9059], ["O", 0.2803, 0.5495, 0.9151], ["O", 0.2142, 0.9424, 0.7198], ["Nb", 0.133, 0.713, 0.3727], ["Nb", 0.7685, 0.4497, 0.3343], ["O", 0.1737, 0.984, 0.155], ["N", 0.8971, 0.571, 0.3264], ["Nb", 0.5003, 0.9978, 0.6232], ["O", 0.0563, 0.6836, 0.2298], ["N", 0.7976, 0.8262, 0.3424], ["O", 0.8861, 0.2054, 0.6813], ["O", 0.6614, 0.0377, 0.2394], ["O", 0.4224, 0.1743, 0.2939], ["O", 0.8082, 0.768, 0.586], ["O", 0.0516, 0.6275, 0.0196], ["O", 0.0004, 0.1954, 0.1346], ["O", 0.3046, 0.2551, 0.0961], ["O", 0.1951, 0.1236, 0.5399], ["O", 0.4215, 0.8702, 0.5686], ["O", 0.7096, 0.5809, 0.4553], ["O", 0.6406, 0.8141, 0.8467], ["O", 0.3605, 0.7602, 0.7568], ["O", 0.3282, 0.5599, 0.679], ["O", 0.4414, 0.8946, 0.2889], ["Nb", 0.6827, 0.7622, 0.6958], ["Nb", 0.7135, 0.743, 0.9771], ["O", 0.0353, 0.0301, 0.9646], ["O", 0.3662, 0.3307, 0.444], ["O", 0.4092, 0.4496, 0.2733], ["N", 0.7826, 0.4202, 0.949], ["Nb", 0.3796, 0.1374, 0.0145], ["O", 0.1339, 0.4088, 0.7895], ["Nb", 0.952, 0.5751, 0.156], ["Nb", 0.8263, 0.6824, 0.4413], ["O", 0.2381, 0.721, 0.5199], ["Hf", 0.3176, 0.8742, 0.1672], ["N", 0.8192, 0.6321, 0.0754], ["O", 0.996, 0.7756, 0.4376], ["O", 0.6578, 0.9313, 0.6534], ["O", 0.6368, 0.3377, 0.7973], ["Nb", 0.5082, 0.0371, 0.3045], ["O", 0.9587, 0.976, 0.7322], ["O", 0.6231, 0.3812, 0.3838], ["O", 0.9708, 0.2913, 0.9048], ["Nb", 0.1981, 0.6726, 0.9871], ["O", 0.1767, 0.8067, 0.9041]]}, "run_times": ["r²SCAN and HSE06 on the channel's crystal in our DFT code (8 atoms): 52 s on 16 vCPUs (AMD EPYC).", "melt and quench of the insulator on the channel with PET-MAD, 10 runs (256 atoms): 662 to 1,524 s each on 16 vCPUs (AMD EPYC, Intel Xeon).", "r²SCAN relaxation of the stack in our DFT code, 10 runs (256 atoms): 535 to 1,210 s each on 16 vCPUs (AMD EPYC, Intel Xeon).", "melt, quench and vibrations of the glass with PET-MAD, on its energy's gradient, 6 runs (100 atoms): 3,061 to 3,128 s each on 4 vCPUs (AMD EPYC).", "r²SCAN relaxation of the glass in our DFT code, 5 runs (100 atoms): 207 to 1,436 s each on 16 vCPUs (AMD EPYC, Intel Xeon).", "levels of the glass in our DFT code, once with HSE06 and twice with dielectric-dependent PBE0, 5 runs (100 atoms): 250 to 544 s each on 16 vCPUs (AMD EPYC, Intel Xeon).", "r²SCAN relaxation of the glass in our DFT code, with no result: 332 s on 16 vCPUs (Intel Xeon)."]}